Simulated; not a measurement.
{"formula": "Tl2AgNbS4", "space_group": "Fddd", "property": "electric field gradients and quadrupole couplings", "method": {"name": "r²SCAN+rVV10", "program": "dft", "known_error": "In our tests on 74 crystals, 83 quadrupole couplings of various elements lay typically 10% from the measured ones, and within 25% four times in five, though small ones can be far off."}, "notes": ["The gradients are for atoms at rest. Vzz is the tensor's principal value of largest size. A coupling is the size of eQVzz/h, for the isotope's tabulated quadrupole moment Q (Stone, IAEA, INDC(NDS)-0833, 2021).", "Spin–orbit coupling is left out, which can move the gradients at and beside Tl. In our tests it moved some heavy elements' by next to nothing, and Bi's in Bi₂Se₃ by over half.", "We haven't compared a gradient at Tl with measurement, so the known error doesn't cover it.", "The remaining notes are on the crystal's structure and ground state.", "r²SCAN+rVV10 puts Cu's and Ag's filled d levels too high, so such a compound's gap is typically 0.6 to 1.1 eV too narrow, and can close."], "values": {"sites": {"Tl": {"Vzz_1e21_V_per_m2": -4.79, "asymmetry": 0.39}, "Ag": {"Vzz_1e21_V_per_m2": -4.81, "asymmetry": 0.44}, "Nb": {"Vzz_1e21_V_per_m2": 1.52, "asymmetry": 0.62, "Vzz_axis": "along a", "isotope": "93Nb", "quadrupole_coupling_size_MHz": 11.8, "highest_NQR_line_MHz": 1.9}, "S": {"Vzz_1e21_V_per_m2": 5.36, "asymmetry": 0.28, "isotope": "33S", "quadrupole_coupling_size_MHz": 8.99, "highest_NQR_line_MHz": 4.55}}}, "structure": {"origin_choice": 2, "cell": {"a": 5.909, "b": 13.043, "c": 22.056}, "sites": [["Tl", "16g", 0.125, 0.125, 0.4464], ["Ag", "8a", 0.125, 0.125, 0.125], ["Nb", "8b", 0.125, 0.125, 0.625], ["S", "32h", 0.0884, 0.2715, 0.9363]], "relaxed_in": "r²SCAN+rVV10", "starting_structure": "a calculated one, made by putting other elements into a structure from the Materials Project or the Crystallography Open Database and relaxing it with the learned potential PET-OMat"}, "ground_state": {"method": "r²SCAN+rVV10", "program": "dft", "energy_above_hull_meV_per_atom": 11, "magnetic_order": "none"}, "notes_on_the_results": {"notes": ["By Löwdin's projections, Nb's d orbitals hold 3.96 electrons, and dxy + dx²−y² − (dxz + dyz)/2 − dz² is 0.00, with z along the axis of Vzz. These counts move charge from anions to cations, so they compare only between sites with like neighbours, and to about 0.03 electron. A positive imbalance makes Vzz more positive, but uneven p orbitals, which aren't counted, often outweigh it.", "The remaining notes are on the crystal's structure and ground state.", "The crystal lies 11 meV per atom above another structure of this formula, one built by analogy with a form of Tl₂AgTaS₄, in space group P2_1/c."]}, "run_times": {"this_property": ["r²SCAN+rVV10 single point with electric field gradients (16 atoms, 120 k-points): 20 s on 16 vCPUs (Intel Xeon).", "r²SCAN+rVV10 single point (16 atoms, 120 k-points): 14 s on 16 vCPUs (AMD EPYC).", "Together these used 9.1 vCPU-minutes."]}}